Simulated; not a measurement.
{"material": "amorphous SiO₂/largely crystalline HfO₂ with an oxide layer of 50% Dy and 50% Ra, at 3.6×10¹⁴ cations/cm²", "family": "thinner and thicker dipole layers between amorphous silica and largely crystalline hafnia", "design": {"dopant": "Ra", "codopant": "Dy", "share": 50, "cations": 4}, "added_cations_1e14_per_cm2": {"Dy": 1.81, "Ra": 1.81}, "method": "Learned potentials made this structure. NEP89 quenched the two films, and PET-MAD relaxed them, and then, with every mass set to 25 u, melted the middle of the stack at 5000 K, held it at 3200 K for 4.5 ps, cooled it to 1400 K in 9 ps and then to 100 K, and relaxed it. r²SCAN in our DFT code at 500 eV (PAW, Γ point, dipole correction) then relaxed it for up to 12 steps, towards 0.12 eV/Å. Atoms tagged 0 stayed where the potentials put them, and those tagged 2 moved as one body. The undoped stacks' and crystalline oxides' values were calculated beforehand in our DFT code, with the same PAW files. A threshold shift is the vacuum step of a blank, which is the same stack with a layer of HfO₂, less this stack's. The learned potential is poor for open 4f shells, so it melted Y in place of Dy, and only the DFT relaxation tells the two apart. There Dy is trivalent, with its 4f electrons held in the core, so their levels are left out of the gap. The blank's layer has as many cations as this one. What HSE06 adds to the blank is taken from a blank with eight. No cell was tested for whether bonds still join the silica to the hafnia.", "check_against_measurements": "At this dose the method failed its check. With La, Al and Y, mean shifts from the blank were 0.165 V off, where predicting no shift gives 0.166, though the three came out in the measured order. From the stack with no layer, which wasn't the check's zero, they were 0.05 V off. The measured values were interpolated or scaled from other doses, and the other elements and quantities are unchecked at this one. Measured with Dy alone, in other stacks: about −0.25 V from a 1 nm cap, of which an unknown share reached the interface (Van Elshocht et al., Journal of Vacuum Science and Technology B 27, 209, 2009). No measured shift was compared for Ra.", "limits": "There is no silicon channel, gate metal or fixed charge, and the layer was put at the interface by hand. The potentials have no explicit long-range electrostatics. PET-MAD's energies favour large dipoles more than r²SCAN's do, so it probably exaggerates differences between layers. The slab's free faces can set its gap. The melt's height is fixed by an assumed volume for each oxide, which the added thickness mostly repeats.", "note": "This is one small glass. Its step scatters from glass to glass by 0.6 to 1.2 V, depending on the layer, so only the mean of many is a prediction. A state's shares are as our DFT code divides it among the atoms, and another division would give other shares.", "caution": "Some of these results are doubtful; see the notes after them.", "zero_of_the_shifts": "The blank only adds HfO₂ to HfO₂, which should shift nothing, yet its vacuum step lies 0.21 ± 0.05 V from that of the stack with no layer, for an unknown cause. So the zero of these shifts is unsure by about that much, and those from the blank were mostly more negative than the measured ones.", "threshold_shift_of_all_cells_V": {"mean": -0.518, "standard_error": 0.079, "cells": 128, "mean_from_the_stack_with_no_layer": -0.305}, "r2SCAN": {"vacuum_step_hafnia_less_silica_eV": -2.039, "slab_gap_eV": 3.359, "highest_filled_state_shares": {"O": 0.92, "Si": 0.03, "Hf": 0.01, "Ra": 0.04, "Dy": 0.0}, "lowest_empty_state_shares": {"O": 0.39, "Si": 0.0, "Hf": 0.61, "Ra": 0.0, "Dy": 0.0}, "threshold_shift_V": 0.174, "largest_force_left_eV_per_angstrom": 0.113, "dopants": {"Dy": {"effective_coordination_number": 5.39, "oxygen_bond_angstrom": 2.248, "share_of_its_oxygens_on_Si": 0.6, "share_of_its_oxygens_on_Hf": 0.4}, "Ra": {"effective_coordination_number": 4.98, "oxygen_bond_angstrom": 2.776, "share_of_its_oxygens_on_Si": 0.45, "share_of_its_oxygens_on_Hf": 0.55}}, "Si_O_Si_bridges": 44, "oxygens_on_one_Si": 8, "O_O_bonds": 0}, "structure_from_the_learned_potentials": {"cell_angstrom": [10.5, 10.5, 28.0], "elements": "O Si O O Si Si O O O O O Si O Si O Si O O Si O O O O Si Si O Si O Si O Si O O O Si Si O O Si O O O Si O Si O Si Si Si O O O Si Si O O O Si O O O O O O O Si O O O O O O O O O Hf Hf O O O O O O O O Hf O O O O O O O Hf O O O O O O Hf Hf O O O O Hf O Hf Hf O O O Hf Hf O O O O Hf O O O Hf O Hf O O O Hf Hf Hf O Hf O Hf O Hf Hf Hf Hf O O Hf Ra O O Dy O O O Ra Dy", "tags": "100000110010011000101101101111001010101110010001001100001110001000001010212211122222122112221212211112211111122111121221112122222222221111221111111111111", "positions_angstrom": [[8.35, 9.483, 9.695], [5.124, 1.172, 6.299], [5.323, 3.706, 8.637], [8.865, 1.651, 6.002], [7.66, 2.62, 6.521], [10.136, 1.412, 6.972], [5.722, 1.715, 13.037], [3.476, 0.267, 10.644], [8.237, 4.099, 6.268], [4.528, 6.225, 8.643], [10.024, 9.21, 11.818], [8.641, 9.618, 8.129], [7.549, 8.554, 5.277], [2.88, 0.763, 12.061], [3.394, 4.335, 10.07], [0.167, 6.698, 8.663], [8.772, 8.165, 7.427], [3.753, 8.69, 9.104], [2.797, 9.908, 9.447], [9.89, 0.076, 7.85], [9.193, 3.499, 10.359], [3.463, 0.084, 13.387], [0.75, 8.021, 7.867], [9.584, 7.626, 11.644], [0.377, 10.306, 10.994], [2.434, 0.303, 8.163], [7.207, 8.852, 10.685], [7.964, 7.698, 11.523], [2.496, 3.692, 11.234], [1.218, 3.152, 10.377], [5.025, 7.752, 8.688], [9.002, 6.321, 5.458], [6.066, 1.751, 10.343], [10.246, 2.674, 8.001], [8.45, 3.381, 11.807], [6.013, 2.256, 8.834], [8.104, 1.723, 11.985], [3.163, 4.462, 7.24], [10.357, 2.601, 9.687], [2.352, 4.763, 12.434], [6.616, 10.035, 11.616], [3.552, 1.296, 5.919], [1.809, 5.321, 6.937], [1.255, 0.515, 12.179], [9.44, 5.14, 6.487], [1.423, 5.681, 8.49], [2.34, 0.419, 6.553], [3.111, 5.179, 13.859], [8.935, 7.883, 5.818], [7.305, 10.165, 7.404], [1.374, 9.441, 10.071], [9.212, 3.692, 13.203], [4.047, 4.688, 8.632], [1.264, 8.144, 6.318], [5.156, 1.198, 7.937], [0.493, 4.634, 6.217], [6.118, 8.067, 9.813], [6.568, 1.172, 11.779], [7.062, 4.176, 11.883], [9.471, 5.82, 7.964], [0.996, 1.225, 6.147], [10.416, 8.448, 5.414], [9.818, 6.942, 13.115], [2.024, 6.709, 6.071], [6.22, 2.295, 5.809], [6.49, 9.203, 6.356], [7.465, 2.416, 8.125], [5.609, 8.139, 7.212], [10.251, 7.024, 10.242], [2.268, 9.375, 6.03], [10.212, 1.051, 10.207], [5.518, 10.246, 5.622], [4.5, 5.044, 22.673], [10.27, 6.398, 16.515], [6.985, 10.293, 20.905], [8.46, 3.294, 22.292], [9.746, 6.925, 18.535], [3.392, 8.774, 17.968], [8.009, 8.054, 15.544], [1.735, 3.29, 20.906], [4.503, 8.542, 22.669], [6.982, 3.295, 20.909], [9.707, 3.302, 20.705], [4.503, 1.543, 22.67], [3.787, 0.698, 16.579], [5.87, 5.044, 21.2], [4.46, 10.296, 20.712], [1.935, 5.029, 15.031], [3.62, 6.676, 13.9], [1.735, 6.79, 20.908], [2.06, 1.538, 22.72], [9.755, 1.546, 22.658], [5.751, 1.623, 19.006], [0.622, 5.041, 21.191], [7.851, 6.441, 18.066], [7.314, 8.545, 22.721], [2.06, 5.038, 22.721], [0.499, 1.574, 19.077], [1.943, 1.923, 15.202], [0.2, 3.162, 16.894], [1.391, 4.921, 16.879], [0.625, 8.54, 21.189], [4.456, 6.796, 20.714], [5.302, 5.043, 18.97], [7.835, 3.636, 17.959], [2.696, 3.514, 17.556], [6.953, 1.756, 17.171], [2.57, 6.187, 17.84], [6.97, 8.368, 17.284], [0.625, 1.54, 21.188], [7.316, 1.543, 22.72], [5.726, 8.546, 19.065], [8.708, 1.224, 18.006], [10.073, 10.238, 18.527], [4.31, 3.121, 18.646], [2.06, 8.542, 22.72], [0.697, 10.456, 16.925], [6.984, 6.793, 20.91], [1.738, 10.291, 20.903], [8.977, 6.532, 14.92], [7.351, 2.144, 15.327], [5.481, 6.875, 16.989], [9.753, 5.046, 22.665], [9.65, 3.1, 18.571], [9.755, 8.542, 22.661], [8.461, 6.792, 22.293], [4.455, 3.299, 20.715], [9.708, 6.795, 20.704], [7.313, 5.043, 22.723], [3.206, 3.29, 22.299], [8.461, 10.292, 22.29], [5.872, 1.543, 21.198], [9.711, 10.294, 20.704], [3.207, 10.29, 22.296], [0.496, 8.45, 19.082], [6.583, 5.084, 17.242], [3.188, 1.385, 18.883], [4.175, 7.033, 18.568], [3.207, 6.79, 22.299], [5.873, 8.544, 21.198], [1.925, 1.567, 17.157], [7.474, 5.26, 15.359], [0.099, 5.031, 18.895], [4.492, 10.361, 18.414], [2.622, 8.6, 15.113], [8.68, 8.805, 18.198], [5.464, 3.308, 16.935], [6.548, 3.742, 13.881], [6.245, 10.266, 17.114], [3.087, 2.384, 12.073], [4.315, 4.064, 14.18], [9.952, 1.566, 14.408], [3.992, 1.843, 14.604]]}, "structure_after_r2SCAN": {"cell_angstrom": [10.5, 10.5, 28.0], "elements": "O Si O O Si Si O O O O O Si O Si O Si O O Si O O O O Si Si O Si O Si O Si O O O Si Si O O Si O O O Si O Si O Si Si Si O O O Si Si O O O Si O O O O O O O Si O O O O O O O O O Hf Hf O O O O O O O O Hf O O O O O O O Hf O O O O O O Hf Hf O O O O Hf O Hf Hf O O O Hf Hf O O O O Hf O O O Hf O Hf O O O Hf Hf Hf O Hf O Hf O Hf Hf Hf Hf O O Hf Ra O O Dy O O O Ra Dy", "tags": "100000110010011000101101101111001010101110010001001100001110001000001010212211122222122112221212211112211111122111121221112122222222221111221111111111111", "positions_angstrom": [[8.353, 9.474, 9.688], [5.124, 1.172, 6.299], [5.323, 3.706, 8.637], [8.865, 1.651, 6.002], [7.66, 2.62, 6.521], [10.136, 1.412, 6.972], [5.769, 1.782, 12.944], [3.492, 0.288, 10.594], [8.237, 4.099, 6.268], [4.528, 6.225, 8.643], [10.0, 9.291, 11.768], [8.641, 9.618, 8.129], [7.549, 8.554, 5.277], [2.903, 0.803, 11.997], [3.393, 4.356, 10.051], [0.167, 6.698, 8.663], [8.772, 8.165, 7.427], [3.753, 8.69, 9.104], [2.799, 9.905, 9.434], [9.89, 0.076, 7.85], [9.251, 3.628, 10.268], [3.512, 0.158, 13.31], [0.75, 8.021, 7.867], [9.625, 7.698, 11.58], [0.378, 10.363, 10.952], [2.434, 0.303, 8.163], [7.221, 8.862, 10.698], [7.997, 7.703, 11.525], [2.484, 3.694, 11.176], [1.238, 3.099, 10.332], [5.025, 7.752, 8.688], [9.002, 6.321, 5.458], [6.102, 1.688, 10.303], [10.246, 2.674, 8.001], [8.39, 3.606, 11.638], [6.013, 2.256, 8.834], [8.144, 1.935, 11.938], [3.163, 4.462, 7.24], [10.35, 2.624, 9.658], [2.232, 4.777, 12.33], [6.759, 10.084, 11.662], [3.552, 1.296, 5.919], [1.809, 5.321, 6.937], [1.276, 0.588, 12.107], [9.44, 5.14, 6.487], [1.423, 5.681, 8.49], [2.34, 0.419, 6.553], [3.169, 5.331, 13.593], [8.935, 7.883, 5.818], [7.305, 10.165, 7.404], [1.365, 9.47, 10.049], [9.028, 4.119, 13.05], [4.047, 4.688, 8.632], [1.264, 8.144, 6.318], [5.156, 1.198, 7.937], [0.493, 4.634, 6.217], [6.103, 8.104, 9.833], [6.665, 1.223, 11.743], [6.935, 4.25, 11.581], [9.471, 5.82, 7.964], [0.996, 1.225, 6.147], [10.416, 8.448, 5.414], [10.009, 6.991, 12.977], [2.024, 6.709, 6.071], [6.22, 2.295, 5.809], [6.49, 9.203, 6.356], [7.465, 2.416, 8.125], [5.609, 8.139, 7.212], [10.263, 7.069, 10.202], [2.268, 9.375, 6.03], [10.147, 1.09, 10.195], [5.518, 10.246, 5.622], [4.586, 5.155, 22.317], [10.298, 6.457, 16.226], [7.07, 10.404, 20.55], [8.545, 3.404, 21.936], [9.782, 7.04, 18.19], [3.442, 8.886, 17.728], [8.043, 8.024, 15.18], [1.82, 3.401, 20.551], [4.588, 8.653, 22.314], [7.067, 3.405, 20.554], [9.792, 3.412, 20.349], [4.588, 1.654, 22.314], [3.813, 0.777, 16.304], [5.955, 5.155, 20.844], [4.545, 10.406, 20.357], [2.061, 5.339, 14.829], [3.704, 6.805, 13.439], [1.82, 6.9, 20.553], [2.146, 1.649, 22.364], [9.84, 1.656, 22.303], [5.83, 1.721, 18.675], [0.706, 5.151, 20.836], [7.879, 6.559, 17.765], [7.4, 8.655, 22.365], [2.145, 5.148, 22.366], [0.576, 1.682, 18.722], [2.013, 2.166, 14.964], [0.222, 3.324, 16.568], [1.459, 5.05, 16.624], [0.71, 8.65, 20.834], [4.541, 6.906, 20.358], [5.357, 5.141, 18.646], [7.878, 3.744, 17.654], [2.739, 3.626, 17.289], [7.031, 1.849, 16.84], [2.636, 6.31, 17.583], [7.033, 8.454, 16.879], [0.71, 1.65, 20.833], [7.4, 1.653, 22.364], [5.828, 8.659, 18.717], [8.767, 1.339, 17.708], [10.13, 10.341, 18.153], [4.376, 3.216, 18.308], [2.146, 8.652, 22.364], [0.724, 10.589, 16.547], [7.069, 6.904, 20.554], [1.822, 10.401, 20.548], [9.022, 6.47, 14.625], [7.476, 2.27, 15.043], [5.517, 6.986, 16.638], [9.838, 5.156, 22.31], [9.698, 3.207, 18.228], [9.84, 8.652, 22.305], [8.546, 6.902, 21.938], [4.54, 3.409, 20.359], [9.793, 6.905, 20.349], [7.398, 5.154, 22.367], [3.291, 3.4, 21.943], [8.546, 10.402, 21.934], [5.957, 1.653, 20.843], [9.796, 10.404, 20.349], [3.292, 10.4, 21.94], [0.542, 8.563, 18.737], [6.626, 5.18, 16.942], [3.268, 1.495, 18.588], [4.259, 7.15, 18.242], [3.292, 6.9, 21.943], [5.958, 8.654, 20.842], [1.976, 1.671, 16.863], [7.441, 5.317, 15.099], [0.175, 5.147, 18.588], [4.57, 10.46, 18.082], [2.741, 8.6, 14.907], [8.764, 8.911, 17.758], [5.507, 3.381, 16.584], [6.542, 3.853, 13.639], [6.312, 10.36, 16.746], [3.131, 2.421, 12.009], [4.34, 4.209, 13.934], [10.007, 1.841, 14.144], [4.053, 1.98, 14.42]]}, "notes_on_the_results": {"known_limit": "Where our DFT code holds a lanthanide's 4f shell in the core, it uses pslibrary's PAW files with an added f projector. That projector was set by agreement with VASP, so a repeat in VASP isn't wholly independent. "}, "run_times": ["melt and quench of 2 cells with the learned potential PET-MAD, 64 runs (153 atoms): 2,595 to 5,361 s each on 4 vCPUs (AMD EPYC, Intel Xeon).", "r²SCAN relaxation in our DFT code, 128 runs (153 atoms): 208 to 2,687 s each on 16 vCPUs (AMD EPYC, Intel Xeon).", "HSE06 single point in our DFT code, 4 runs (153 atoms): 413 to 945 s each on 16 vCPUs (AMD EPYC, Intel Xeon)."]}